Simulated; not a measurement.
{"formula": "HfZr3C4", "space_group": "Pm-3m", "property": "surface energy and work function", "of": {"face": "(2 1 0)", "terminations": ["Zr2C2, with HfZrC2 at 1.05 Å beneath it as cut", "HfZrC2, with Zr2C2 at 1.05 Å beneath it as cut"]}, "method": {"name": "r²SCAN on a slab", "program": "dft", "known_error": "In our r²SCAN tests, work functions were 0.2 eV too low on average and up to 0.7 (37 faces of 16 crystals), and five elements' mean surface energies within 21% of measurement; compounds' are untested."}, "notes": ["The surface stress is rough: in our test on one face of a metal, it went from 0.8 to 1.9 N/m with the mesh and the thickness.", "The cut breaks 18.3 Zr–C (2.35 Å) and 6.1 Hf–C (2.35 Å) bonds per nm², for the two new faces together.", "The slab's two sides differ, so its energy and stress are their means, and any pair of numbers is in the order of the terminations.", "The slab is bare and stoichiometric. A learned potential (PET-OMat) chose its cut and starting positions, from which r²SCAN relaxed it, with its middle held. A reconstruction may have been missed, and no other thickness was tried.", "The values leave out spin–orbit coupling."], "values": {"mean_surface_energy_J_per_m2": 2.64, "work_function_eV": [3.53, 3.6], "mean_tensile_surface_stress_averaged_over_directions_N_per_m": 1.1, "outer_atoms_move_out_from_slab_middle_A": [{"Zr": -0.08, "C": -0.08}, {"Hf": -0.13, "C": -0.09, "Zr": -0.09}]}, "structure": {"cell": {"a": 4.694}, "sites": [["Hf", "1a", 0, 0, 0], ["Zr", "3c", 0, 0.5, 0.5], ["C", "1b", 0.5, 0.5, 0.5], ["C", "3d", 0.5, 0, 0]], "relaxed_in": "r²SCAN", "starting_structure": "a calculated one from the Alexandria database", "slab": {"atoms": 40, "thickness_A": 10.5, "surface_cell": {"a": 4.69, "b": 10.5, "gamma": 90.0}}}, "ground_state": {"method": "r²SCAN", "program": "dft", "energy_above_hull_meV_per_atom": 4, "magnetic_order": "none"}, "run_times": {"this_property": ["The learned potential PET-OMat, first guess at the structure, which DFT may not use (8 atoms): 7 s on 4 vCPUs (Intel Xeon).", "The learned potential PET-OMat, screening and relaxations of candidate slabs, 3 runs (at most 112 atoms): from 28 s (1 face) to 65 s (7 faces) on 16 vCPUs (AMD EPYC), summing to 2.0 min.", "r²SCAN relaxation in a fixed cell (24 atoms, 64 k-points, cell with vacuum, 4 steps): 37 s on 4 vCPUs (Intel Xeon 6975P-C).", "r²SCAN single point, 2 runs: 23 s (8 atoms, 2,016 k-points) and 42 s (24 atoms, 144 k-points, cell with vacuum) on 4 vCPUs.", "r²SCAN relaxation in a fixed cell, 2 runs (cell with vacuum, 5 steps): 32 s (32 atoms, 48 k-points) and 67 s (40 atoms, 32 k-points) on 16 vCPUs.", "r²SCAN single point, 2 runs (cell with vacuum): 41 s (32 atoms, 108 k-points) and 54 s (40 atoms, 72 k-points) on 16 vCPUs (AMD EPYC).", "r²SCAN single point, 2 runs (8 atoms): 39 s (2,160 k-points) and 42 s (2,232 k-points) on 4 vCPUs (AMD EPYC).", "Together these used 97 vCPU-minutes.", "These runs were for 3 cuts of its faces together."]}}